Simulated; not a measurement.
{"formula": "Ba2LaInO5", "space_group": "Cmc2_1", "property": "electronic permittivity and Born charges", "method": {"name": "HSE06 perturbation theory, with the ions held, on the structure from r²SCAN", "program": "dft", "known_error": "In our tests of HSE06 on 19 crystals without moments, the electronic permittivity was typically 2% from the measured one, and at worst 35% too low."}, "notes": ["The indices and the reflectance, at normal incidence, hold well below the gap and above the vibrations, and the polarisability is by Clausius and Mossotti's relation. A single permittivity is a mean over directions, and the single index and the reflectance follow from the mean electronic permittivity. The principal indices are listed lowest first, and the birefringence is their spread.", "Tensors have x along a and y in the plane of a and b, and a Born tensor is that of the atom at its site's listed position, with a row for each direction of the field. An element's sites are numbered in the structure's order.", "The structure's stability wasn't tested in HSE06.", "The remaining notes are on the crystal's structure and ground state.", "The gap in r²SCAN is typically 20 to 30% too narrow, by our tests."], "caution": "Some of these results are doubtful; see the notes after them.", "values": {"electronic_permittivity": 3.92, "refractive_index": 1.98, "principal_refractive_indices": [1.927, 2.001, 2.008], "birefringence": 0.08, "reflectance_below_the_gap": 0.108, "electronic_polarisability_Å3_per_formula_unit": 18.6, "electronic_permittivity_tensor": [[4.03, 0, 0], [0, 4.0, 0], [0, 0, 3.71]], "born_charges_e": [{"site": "Ba1", "mean": 2.65, "tensor": [[2.46, 0, 0], [0, 2.74, 0.15], [0, 0.23, 2.75]]}, {"site": "Ba2", "mean": 2.65, "tensor": [[2.83, 0, 0], [0, 2.64, 0.14], [0, 0.2, 2.48]]}, {"site": "La", "mean": 4.0, "tensor": [[4.6, 0, 0], [0, 4.12, -0.21], [0, -0.22, 3.28]]}, {"site": "In", "mean": 3.1, "tensor": [[3.09, 0, 0], [0, 3.55, -0.12], [0, -0.02, 2.67]]}, {"site": "O1", "mean": -2.32, "tensor": [[-2.56, 0, 0], [0, -2.6, -0.1], [0, -0.02, -1.82]]}, {"site": "O2", "mean": -2.67, "tensor": [[-3.18, 0, 0], [0, -2.19, 0.14], [0, 0.04, -2.66]]}, {"site": "O3", "mean": -2.56, "tensor": [[-2.87, 0, 0], [0, -2.5, -0.17], [0, -0.21, -2.31]]}, {"site": "O4", "mean": -2.51, "tensor": [[-1.94, 0, 0], [0, -3.34, -0.12], [0, -0.27, -2.24]]}, {"site": "O5", "mean": -2.34, "tensor": [[-2.43, 0, 0], [0, -2.43, -0.17], [0, -0.07, -2.16]]}]}, "structure": {"cell": {"a": 3.704, "b": 14.863, "c": 11.48}, "sites": [["Ba", "4a", 0, 0.1029, 0], ["Ba", "4a", 0, 0.1366, 0.3992], ["La", "4a", 0, 0.2174, 0.6815], ["In", "4a", 0, 0.4775, 0.2341], ["O", "4a", 0, 0.0491, 0.6519], ["O", "4a", 0, 0.2786, 0.043], ["O", "4a", 0, 0.3267, 0.3053], ["O", "4a", 0, 0.3774, 0.6946], ["O", "4a", 0, 0.4903, 0.91]], "relaxed_in": "r²SCAN", "starting_structure": "a calculated one from the Alexandria database"}, "ground_state": {"method": "r²SCAN", "program": "dft", "energy_above_hull_meV_per_atom": 53, "magnetic_order": "none"}, "notes_on_the_results": {"notes": ["Those differ slightly, which adds to the error of any difference between the runs, and can by itself fail a check.", "The field's k-mesh was a little too coarse. So HSE06's response is corrected by two thirds of the change that r²SCAN shows from that mesh to a converged one, since HSE06's electronic permittivity changed by about that share in our tests. Uncorrected, the mean electronic permittivity is 3.87."]}, "run_times": {"this_property": ["HSE06 single point (18 atoms, 10 k-points): 29 s on 16 vCPUs (Intel Xeon).", "HSE06 DFPT permittivity and Born charges with their ground state (18 atoms, 10 k-points): 6.2 min on 16 vCPUs (AMD EPYC).", "r²SCAN DFPT permittivity and Born charges with their ground state (18 atoms, 10 k-points): 3.6 min on 4 vCPUs (Intel Xeon).", "r²SCAN DFPT permittivity and Born charges with their ground state (18 atoms, 48 k-points, further k-points of its own for the field's response): 13 s on 16 vCPUs (AMD EPYC).", "Together these used 2.1 vCPU-hours."]}}